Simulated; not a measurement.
{"formula": "Cu7Mn11O24", "space_group": "P1", "property": "magnetic ground state among collinear orders", "method": {"name": "r²SCAN+U (U = 3 eV on Cu and 1.7 eV on Mn)", "program": "dft", "known_error": "On oxides and halides with a U in our tests, it told rightly whether a magnet has a net moment or is an antiferromagnet in 158 of 184, missed measured ordered moments by 0.3 μB on average, and gave an order to 10 of 11 that really have none. Its competing phases and elements may have used any of our builds. Put on one zero, their energies agreed within 0.13 meV per atom in nine of ten, but about one magnetic run in fifty ended in another state."}, "notes": ["The moments are spins alone, and a site's is that within a sphere whose radius is about 0.4 of its atom's shortest bond.", "A label such as Cu1 counts that element's sites, in the structure's order.", "The polarisation is averaged over about 0.1 eV."], "caution": "Some of these results are doubtful; see the notes after them.", "values": {"magnetic_order": "ferrimagnetic", "kind_of_order_is_decided_in_this_method": false, "net_moment_μB_per_formula_unit": 36.0, "magnetisation_T": 0.96, "site_moments_μB": {"Cu1": -0.66, "Cu2": -0.17, "Cu3": -0.18, "Cu4": -0.51, "Cu5": -0.16, "Cu6": -0.15, "Cu7": -0.15, "Mn1": 3.38, "Mn2": 2.84, "Mn3": 2.86, "Mn4": 2.8, "Mn5": 2.82, "Mn6": 3.41, "Mn7": 2.79, "Mn8": 3.4, "Mn9": 2.79, "Mn10": 3.36, "Mn11": 3.41, "O2": -0.07, "O3": -0.12, "O4": -0.06, "O7": -0.13, "O10": -0.08, "O11": -0.07, "O12": -0.07, "O13": -0.07, "O14": -0.03, "O16": -0.07, "O17": -0.08, "O18": -0.04, "O19": -0.04, "O20": -0.12, "O22": -0.07, "O23": -0.08, "O24": -0.13}, "spin_polarisation_at_fermi_level_percent": 100, "whole_band_gap_of_the_insulating_spin_eV": 1.95, "list_of_orders": [{"order": "the ground state's order (spins opposed in none of the Mn7–Mn9 pairs at 2.86 Å, none of the Mn3–Mn5 pairs at 2.87 Å, none of the Mn1–Mn2 pairs at 2.88 Å and all of the Cu1–Mn10 pairs at 2.90 Å)", "energy_meV_per_magnetic_atom": -7.6}, {"order": "parallel spins on Cu1, Mn1, Mn2, Mn3, Mn4, Mn5, Mn6, Mn7, Mn8, Mn9, Mn10 and Mn11 with Cu4 opposed", "energy_meV_per_magnetic_atom": 0}, {"order": "spins opposed in none of the Mn7–Mn9 pairs at 2.86 Å, all of the Mn3–Mn5 pairs at 2.87 Å, none of the Mn1–Mn2 pairs at 2.88 Å and all of the Cu1–Mn10 pairs at 2.90 Å (0.6 μB on only 2/7 of the Cu)", "energy_meV_per_magnetic_atom": 3.4}, {"order": "spins opposed in all of the Mn7–Mn9 pairs at 2.86 Å, none of the Mn3–Mn5 pairs at 2.87 Å, none of the Mn1–Mn2 pairs at 2.88 Å and all of the Cu1–Mn10 pairs at 2.90 Å (0.6 μB on only 2/7 of the Cu)", "energy_meV_per_magnetic_atom": 13.4}]}, "structure": {"cell": {"a": 5.997, "b": 8.201, "c": 10.128, "alpha": 66.09, "beta": 75.98, "gamma": 90.16}, "sites": [["Cu", "1a", 0, 0, 0], ["Cu", "1a", 0.0918, 0.9643, 0.322], ["Cu", "1a", 0.2372, 0.3697, 0.9985], ["Cu", "1a", 0.4189, 0.2934, 0.6667], ["Cu", "1a", 0.6031, 0.7087, 0.3342], ["Cu", "1a", 0.7651, 0.6298, 0.9952], ["Cu", "1a", 0.9113, 0.0482, 0.6671], ["Mn", "1a", 0.0192, 0.5079, 0.4927], ["Mn", "1a", 0.1679, 0.6702, 0.6658], ["Mn", "1a", 0.1892, 0.6716, 0.1577], ["Mn", "1a", 0.3323, 0.8335, 0.8325], ["Mn", "1a", 0.3461, 0.3405, 0.3262], ["Mn", "1a", 0.498, 1.0035, 0.4991], ["Mn", "1a", 0.5027, 1.0025, -0.0011], ["Mn", "1a", 0.6677, 0.6676, 0.6657], ["Mn", "1a", 0.6623, 0.1666, 0.1648], ["Mn", "1a", 0.8314, 0.3328, 0.8337], ["Mn", "1a", 0.8471, 0.338, 0.3245], ["O", "1a", 0.0134, 0.7335, 0.5096], ["O", "1a", 0.0376, 0.2786, 0.4695], ["O", "1a", 0.0527, 0.7607, -0.0081], ["O", "1a", 0.1605, 0.4387, 0.6581], ["O", "1a", 0.1912, 0.4318, 0.1732], ["O", "1a", 0.1761, 0.8962, 0.6787], ["O", "1a", 0.1992, 0.9139, 0.139], ["O", "1a", 0.339, 0.5759, 0.3161], ["O", "1a", 0.3243, 0.6066, 0.8204], ["O", "1a", 0.361, 0.0617, 0.837], ["O", "1a", 0.3717, 0.1051, 0.3253], ["O", "1a", 0.4786, 0.7634, 0.9986], ["O", "1a", 0.4758, 0.7529, 0.5237], ["O", "1a", 0.5001, 0.2471, 0.4834], ["O", "1a", 0.5077, 0.2298, 0.0071], ["O", "1a", 0.6248, 0.9005, 0.6736], ["O", "1a", 0.6518, 0.3969, 0.1846], ["O", "1a", 0.6442, 0.9425, 0.1588], ["O", "1a", 0.6896, 0.4314, 0.6685], ["O", "1a", 0.8042, 0.0853, 0.8583], ["O", "1a", 0.8201, 0.1061, 0.32], ["O", "1a", 0.8616, 0.5854, 0.8058], ["O", "1a", 0.8942, 0.5827, 0.316], ["O", "1a", 0.9462, 0.2407, 1.0089]], "relaxed_in": "r²SCAN+U (U = 3 eV on Cu and 1.7 eV on Mn)", "starting_structure": "a calculated one from the Materials Project"}, "ground_state": {"method": "r²SCAN+U", "program": "dft", "energy_above_hull_meV_per_atom": 24}, "notes_on_the_results": {"notes": ["By their coarse meshes of k-points, the list's energies can be several meV off.", "Spins are parallel out to 2.88 Å, and opposed in all of the Cu1–Mn10 pairs at 2.90 Å and in none of the Mn3–Mn4 pairs at 2.90 Å. That leaves out the Cu atoms with smaller moments.", "This is the lowest state found from 18 collinear starts. The list's distances and energies, per magnetic atom, are from rougher runs with fewer k-points, on the structure relaxed from parallel spins. With the two compared states relaxed and with the full k-points, this state lies 7.8 meV per magnetic atom below the state whose large Cu and Mn spins are parallel. The list leaves out further states, from +6.0 up. The atoms that count as magnetic here are 2/7 of the Cu and all of the Mn.", "The electrons with a U may settle in several states, and this is the lowest that a search found in this cell.", "It is a half-metal, with its gap in the minority spin.", "The crystal comes out as a metal with its U, which suits insulators: a U favours moments, and an order of charges or orbitals that would open a gap can be missed."]}}